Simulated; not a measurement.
{"formula": "Ga2BiAs", "space_group": "I-42d", "property": "orbital make-up of the electronic states", "method": {"name": "r²SCAN+rVV10, with Löwdin's projections of the states", "program": "our DFT code", "known_error": "In our tests on 61 crystals, our DFT code and VASP agreed within 0.05 eV on a centre and 1 point on a share nine times in ten, but another choice of orbitals often changes a share by 10 to 60% of itself, and typically moves a centre by 0.1 eV, or by 0.3 for an early metal's d and 0.7 for a metal's p."}, "notes": ["Our DFT code projects the states on free atoms' orbitals, made orthogonal by Löwdin's method, and our own script averages over energy, so counts and shares are approximate.", "A shell's centre is the mean energy of the middle 80% of its filled states, over all its element's atoms, and its marks are the means around their 10% and 90% points. Its count includes its share of the bonds, so a formally empty shell has one too.", "Energies are from the Fermi level, and states are counted down to −17 eV. A shell may have gaps between its marks, so its centre is a mean and needn't be a level. Weight in a distant band can pull a mark far out, and the centre too.", "Densities of states are of both spins, and are converged to about 5%, except beside narrow peaks and in dips. Those at the Fermi level are averaged over about 0.1 eV, so beside a steep edge they take in its tail.", "The rest of the states lies in shells that aren't named, such as most elements' outer s, or in no orbital, as between the atoms.", "These states are calculated without spin–orbit coupling, which would split Bi 6p."], "caution": "The crystal's structure or ground state is in some doubt; see the notes after the results.", "values": {"filled_shells": {"Ga 4s": {"electrons_per_atom": 1.1, "centre_eV": -6.88, "lower_mark_eV": -11.9, "upper_mark_eV": -3.6}, "Ga 4p": {"electrons_per_atom": 1.9, "centre_eV": null, "lower_mark_eV": null, "upper_mark_eV": -1.2}, "Bi 6s": {"electrons_per_atom": 1.5, "centre_eV": -11.08, "lower_mark_eV": -12.3, "upper_mark_eV": -7.3}, "Bi 6p": {"electrons_per_atom": 3.3, "centre_eV": -2.72, "lower_mark_eV": -6.5, "upper_mark_eV": -0.9}, "As 4s": {"electrons_per_atom": 1.5, "centre_eV": -11.45, "lower_mark_eV": -12.9, "upper_mark_eV": -6.9}, "As 4p": {"electrons_per_atom": 3.6, "centre_eV": -3.61, "lower_mark_eV": -6.7, "upper_mark_eV": -1.3}}, "states_at_the_fermi_level_per_eV_per_atom": 0.001, "mean_states_per_eV_per_atom_in_ranges_from_the_fermi_level": {"−1.5 to 0 eV": 0.32, "−0.3 to 0 eV": 0.054, "0 to 0.3 eV": 0.0, "0 to 1.5 eV": 0.1}, "shares_at_the_fermi_level_percent": {"Bi 6p": 44, "As 4p": 34, "Ga 4p": 20, "the rest": 2}, "states_at_the_fermi_level_per_eV_per_atom_of_its_element": {"Ga 4s": 0.0, "Ga 4p": 0.001, "Bi 6s": 0.0, "Bi 6p": 0.002, "As 4s": 0.0, "As 4p": 0.002}}, "structure": {"cell": {"a": 5.99, "c": 11.867}, "sites": [["Ga", "8d", 0.2852, 0.25, 0.125], ["Bi", "4a", 0, 0, 0], ["As", "4b", 0, 0, 0.5]], "relaxed_in": "r²SCAN+rVV10", "starting_structure": "a calculated one from the Alexandria database"}, "ground_state": {"method": "r²SCAN+rVV10", "program": "our DFT code", "energy_above_hull_meV_per_atom": 33, "magnetic_order": "none"}, "notes_on_the_results": {"notes": ["Part of Ga 4p lies far down, among the s bands, which pull its lower mark down to −11.5 eV, and can pull its centre too, which comes out at −4.23 eV, so neither is given as a value.", "Within 1.5 eV of the Fermi level the density of states, per eV and atom and averaged over about 0.1 eV, is highest (0.57) at −0.95 eV. Unaveraged, it is under 0.002, as in a gap or a very light band, from about −0.02 to +0.47 eV.", "The remaining notes are on the crystal's structure and ground state.", "The ground state's bands, in r²SCAN+rVV10, touch or overlap only slightly, and that functional can close a real gap."]}, "run_times": {"this_property": ["Our DFT code, r²SCAN+rVV10 single point with density of states (8 atoms, 6×6×6 k-mesh, 12×12×12 k-mesh for the density of states): 30 s on 16 vCPUs (AMD EPYC)."]}}